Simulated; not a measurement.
{"formula": "SrYAgBr6", "space_group": "P-31c", "property": "spin–orbit splittings at the band edges", "method": {"name": "r²SCAN with spin–orbit coupling", "program": "dft", "known_error": "In our tests on 11 semiconductors with no atom heavier than tellurium, r²SCAN's split-off energies were typically 5% under the measured ones (in Carrier and Wei, arXiv:cond-mat/0403409), while its gaps are usually too narrow, and its spin splittings have had only one test against measurement (Sakano et al., arXiv:1205.3005)."}, "notes": ["The bands, and so the gap, were made self-consistent with spin–orbit coupling, with no atom moved.", "The crystal has an inversion, which with time reversal keeps every level twofold, so no band's spins are split.", "Coordinates of k are in the reciprocal axes of the conventional cell.", "The remaining notes are on the crystal's structure and ground state.", "r²SCAN+rVV10 puts Cu's and Ag's filled d levels too high, so such a compound's gap is typically 1 to 2 eV too narrow, and can close."], "values": {"r²SCAN_gap_without_the_coupling_eV": 3.81, "r²SCAN_gap_with_the_coupling_eV": 3.78, "valence_top_at": "near k = (0.33, 0.33, 0.42)", "conduction_bottom_at": "M", "valence_spin_splitting_meV": 0, "valence_spin_splitting_coefficient_α_eV_Å": 0, "conduction_spin_splitting_meV": 0, "conduction_spin_splitting_coefficient_α_eV_Å": 0}, "structure": {"cell": {"a": 7.145, "c": 13.263}, "sites": [["Ag", "2c", "1/3", "2/3", 0.25], ["Sr", "2b", 0, 0, 0], ["Y", "2d", "2/3", "1/3", 0.25], ["Br", "12i", 0.0067, 0.3562, 0.6279]], "relaxed_in": "r²SCAN+rVV10", "starting_structure": "a calculated one from the Alexandria database"}, "ground_state": {"method": "r²SCAN+rVV10", "program": "dft", "energy_above_hull_meV_per_atom": 32, "magnetic_order": "none"}, "notes_on_the_results": {"notes": ["Without the coupling, neither edge is a threefold level that lies clear of the other bands, so no split-off energy is given."]}, "run_times": {"this_property": ["r²SCAN single point, 2 runs (18 atoms): 21 s (32 k-points) and 31 s (75 k-points) on 4 vCPUs (Intel Xeon).", "r²SCAN single point with band energies, 2 runs (18 atoms, 32 k-points): 7 s (bands at 26 k-points) and 12 s (bands at 20 k-points) on 16 vCPUs (Intel Xeon).", "r²SCAN single point with band energies (18 atoms, 32 k-points, bands at 6 k-points): 16 s on 4 vCPUs (Intel Xeon).", "r²SCAN+SOC single point with band energies (18 atoms, 32 k-points, with a search for the band edges over many further k-points): 29 s on 16 vCPUs (Intel Xeon).", "Together these used 17 vCPU-minutes."]}}